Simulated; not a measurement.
{"formula": "Ta3Te2Se4", "space_group": "P3m1", "property": "magnetic moments under pressure", "method": {"name": "r²SCAN+rVV10, from cells of slightly less and more volume with the shape and atoms relaxed, at 0 K", "program": "dft", "known_error": "In our tests of r²SCAN on three strongly magnetic metals, the net moment's fall with pressure was within 12% of the measured one in two of them, but three times too small in YFe₂, and in 29 crystals whose d ln m/d ln V was 1 or more, another meta-GGA found no magnetic order in half, and typically differed by a factor of two in the rest."}, "notes": ["Its molecules, chains or layers are only weakly bound to one another, so the modulus, and any slope per GPa, is rough.", "The values leave out spin–orbit coupling.", "The remaining notes are on the crystal's structure and ground state.", "The magnetic orders were compared without spin–orbit coupling, which is strong on Ta, and can change which is lowest.", "r²SCAN+rVV10 can give a metal moments that are too large, or that the real one lacks, and can choose the wrong order."], "caution": "Some of these results are doubtful; see the notes after them.", "values": {"log_moment_slope_with_log_volume": 0.43, "hydrostatic_bulk_modulus_GPa": 30.9}, "structure": {"cell": {"a": 3.521, "c": 20.744}, "sites": [["Ta", "1a", 0, 0, 0], ["Ta", "1a", 0, 0, 0.3592], ["Ta", "1b", "1/3", "2/3", 0.6705], ["Te", "1b", "1/3", "2/3", 0.0909], ["Te", "1b", "1/3", "2/3", 0.9093], ["Se", "1a", 0, 0, 0.5913], ["Se", "1a", 0, 0, 0.7499], ["Se", "1b", "1/3", "2/3", 0.2798], ["Se", "1b", "1/3", "2/3", 0.4384]], "relaxed_in": "r²SCAN+rVV10", "starting_structure": "a calculated one from the Alexandria database"}, "ground_state": {"method": "r²SCAN+rVV10", "program": "dft", "energy_above_hull_meV_per_atom": 46, "magnetic_order": "antiferromagnetic", "kind_of_order_is_decided_in_this_method": false}, "notes_on_the_results": {"notes": ["With 2% less and more volume (steps of 0.02 in ln V), and the shape and atoms relaxed, in the same magnetic order, the pressure changes by +0.69 and −0.55 GPa, which is a bulk modulus of 30.9 GPa. Each 1% of volume changes a by 0.15% and c by 0.69%.", "The integral of the spin density's size, which is 0.29 μB per atom, changes by −0.94% when squeezed and by +0.77% when stretched, so d ln m/d ln V is 0.43.", "Its elastic constants didn't settle whether the structure is mechanically stable, and these results are for it with its symmetry kept.", "The remaining notes are on the crystal's structure and ground state.", "The crystal lies 46 meV per atom above another structure of this formula, one from our own calculations in space group C2/m.", "The magnetic order is undecided, since the lowest states are too close to rank with confidence.", "Spin–orbit coupling takes the ground state's density of states at the Fermi level from 0.42 to 0.63 per eV per atom. So large a change may come from a sharp peak, and is then unreliable."]}, "run_times": {"this_property": ["r²SCAN+rVV10 relaxation in a fixed cell, 7 runs (18 atoms, 225 k-points, spin-polarised): from 50 s to 1.9 min (both of those: 3 steps) on 16 vCPUs (Intel Xeon), summing to 9.8 min."]}}